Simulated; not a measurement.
{"formula": "Bi3InS6", "space_group": "R3m", "property": "effective masses", "method": {"name": "r²SCAN+rVV10 without spin–orbit coupling or phonons, as the bare bands' conductivity masses, averaged over each edge's carriers at 300 K", "program": "The DFT code and BoltzTraP2 26.3.1"}, "notes": ["A carrier's mass is the harmonic mean over directions.", "The distance to the next band is the least at one k-point, among the states within 0.1 eV of the edge.", "Spin–orbit coupling on its heavy atoms can change the masses markedly.", "Coordinates of k are in the reciprocal axes of the conventional cell.", "The remaining notes are on the crystal's structure and ground state.", "The ground state's two gaps alone don't show whether spin–orbit coupling has inverted the bands.", "Without spin–orbit coupling, the gap in r²SCAN+rVV10 of a compound of Pb, Bi or Po can be far wider than the real one, as it is in PbTe and Bi₂Te₃.", "With spin–orbit coupling a gap in r²SCAN+rVV10 is usually too narrow, unless the bands are inverted, so it needn't be nearer the real one than the gap without."], "caution": "Some of these results are doubtful; see the notes after them.", "values": {"electron_mass_mₑ": 0.26, "electron_masses_by_direction_mₑ": {"in the ab plane": 0.18, "along c": 13}, "electron_density_of_states_mass_mₑ": 0.43, "effective_density_of_conduction_states_at_300_K_per_cm3": 7e+18, "conduction_bottom_at": "zone-boundary point k = (0, 0, 1.5)", "distance_to_the_next_conduction_band_eV": 0.19, "hole_mass_mₑ": 1.0, "hole_masses_by_direction_mₑ": {"in the ab plane": 1.1, "along c": 0.96}, "hole_density_of_states_mass_mₑ": 1.1, "effective_density_of_valence_states_at_300_K_per_cm3": 2.7e+19, "valence_top_at": "zone-boundary point k = (0, 0, 1.5)", "distance_to_the_next_valence_band_eV": 0.2}, "structure": {"cell": {"a": 3.96, "c": 55.662}, "sites": [["Bi", "3a", 0, 0, 0], ["Bi", "3a", 0, 0, 0.103], ["Bi", "3a", 0, 0, 0.5041], ["In", "3a", 0, 0, 0.6022], ["S", "3a", 0, 0, 0.197], ["S", "3a", 0, 0, 0.2993], ["S", "3a", 0, 0, 0.41], ["S", "3a", 0, 0, 0.6927], ["S", "3a", 0, 0, 0.8034], ["S", "3a", 0, 0, 0.915]], "relaxed_in": "r²SCAN+rVV10", "starting_structure": "a calculated one, made by putting other elements into a structure from the Materials Project or the Crystallography Open Database and relaxing it with the learned potential PET-OMat"}, "ground_state": {"method": "r²SCAN+rVV10", "program": "dft", "energy_above_hull_meV_per_atom": 42, "magnetic_order": "none"}, "notes_on_the_results": {"notes": ["The remaining notes are on the crystal's structure and ground state.", "The crystal's relaxation moved far from the starting structure."], "on_the_method": {"known_error": "Spin–orbit coupling takes much of this crystal's gap, so these masses can be far off, which our tests don't cover."}}, "run_times": {"this_property": ["r²SCAN+rVV10 single point with band energies (10 atoms, 49 k-points, bands at 30 k-points): 19 s on 4 vCPUs (AMD EPYC).", "r²SCAN+rVV10 single point with band energies, 5 runs (10 atoms, 49 k-points): from 11 s (bands at 104 k-points) to 24 s (bands at 320 k-points) on 16 vCPUs (AMD EPYC), summing to 82 s.", "BoltzTraP2, band interpolation and Boltzmann transport (10 atoms, 4 bands, 409 irreducible k-points): 13 s on 4 vCPUs (Intel Xeon).", "Together these used 24 vCPU-minutes."]}}